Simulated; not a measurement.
{"title": "PH₂* → PH* + H*, at the two atoms of one dimer (Ge–PH₂ and Ge–H) on Ge(001)-2×1, strained by +1.5% in its plane", "sort": "decomposition of an adsorbed fragment", "process": "epitaxy on Ge from the vapour, or its doping, pretreatment or contamination", "equation": "PH₂* → PH* + H*", "surface": "Ge(001)-2×1, strained by +1.5% in its plane: rows of dimers, eight to a cell. It is clean but for the reacting site. The site is the two atoms of one dimer (Ge and Ge), of which the first bears PH₂ and the second H. In the equation, * marks a group on the surface.", "series": [{"series": "decomposition of an adsorbed fragment, as the strain changes (reaction: PH₂* → PH* + H*; crystal: Ge; face: (001)-2×1; cover of the other sites: none; other atom's group: H; at the two atoms of one dimer (Ge–PH₂ and Ge–H))", "what_changes": "the strain", "here": "strained by +1.5% in its plane"}, {"series": "decomposition of an adsorbed fragment, as the crystal changes (reaction: PH₂* → PH* + H*; face: (001)-2×1; cover of the other sites: none; site: the two atoms of one dimer; other atom's group: H; strain: strained by +1.5% in its plane)", "what_changes": "the crystal", "here": "Ge, at the two atoms of one dimer (Ge–PH₂ and Ge–H)"}, {"series": "decomposition of an adsorbed fragment, as the reaction changes (crystal: Ge; face: (001)-2×1; cover of the other sites: none; site: the two atoms of one dimer; other atom's group: H; strain: strained by +1.5% in its plane)", "what_changes": "the reaction", "here": "PH₂* → PH* + H*, at the two atoms of one dimer (Ge–PH₂ and Ge–H)"}], "method": {"slab": "The slab has 7 atomic layers, and was built, before its strain, at the bulk's r²SCAN+rVV10 lattice constants. Its lowest two layers are held, as is the underside's ending of H. The top's reconstruction and cover were chosen, and weren't tested against others. For this record DFT relaxed all but the 64 held atoms of the slab's 148 (Ge₁₁₂PH₃₅), in a periodic cell of 16.24 by 16.24 Å at 90° (2.64 nm²) that is 25 Å high.", "dft": "Plane-wave PAW DFT in our DFT code, with a cutoff of 510 eV (around which the plane waves fade out), the single k-point (0.25, 0.25), Gaussian smearing of 0.02 eV and a dipole correction. Structures were converged on r²SCAN+rVV10's own forces, to 0.03 eV/Å unless a doubt says otherwise, by our optimiser, in which a learned potential only chooses the next point. Each energy is then a single point with a search for lower electronic states, magnetic ones included. The values in HSE06-D3(BJ), rev-vdW-DF2 and RPBE are such single points on r²SCAN+rVV10's structures, and not those methods' own minima or saddles. RPBE has no dispersion term, so can put a state that dispersion binds, as it does a large adsorbed molecule, far too high.", "search": "Paths were searched with the potential PET-MAD (PET-MAD-S 1.6, learned from r²SCAN without spin), with D3(BJ) added. From 10 choices of reacting atoms it relaxed 103 poses with the bonds half made, tried to climb from 13 of them to saddles, and drove the bonds from 10 other starts, and found 14 paths, repeats included. The choices were of these sorts: the group's H moves to a surface Ge atom that is two bonds from its site, and its P atom bonds to a surface Ge atom that is bonded to its site; the group's H moves to a surface Ge atom that is two bonds from its site, and its P atom bonds to a surface Ge atom that is two bonds from its site; the group's H moves to a surface Ge atom that is three or more bonds from its site, and its P atom bonds to a surface Ge atom that is bonded to its site; the group's H moves to a surface Ge atom that is three or more bonds from its site, and its P atom bonds to a surface Ge atom that is two bonds from its site. 2 of the lowest paths were then tried in DFT. The record gives one that runs downhill from the gas if there is one, and otherwise the lowest, preferring those without side reactions. Each saddle has a negative curvature in DFT, and was followed down on both sides. A lower path, or another reaction altogether, may exist.", "zero_point_terms": "They are harmonic, from the vibrations of 12 atoms at and around the reacting bonds, with all the others held. Each is for r²SCAN+rVV10's own states, and needn't suit a method whose value is between others.", "warnings": "The optimiser's points go through the program's interface for dynamics, which can warn of a trajectory's energy whenever the search jumps to an unrelated structure. A real change of electronic state at a given structure shows against its single point, and is then listed as a doubt."}, "known_errors": ["This sort of step missed our check against measurements. Against a barrier that we estimated from the measured lifetime of SiH₃ on Si(001) and an assumed prefactor, with zero-point terms added and the lowest of our mechanisms, r²SCAN+rVV10 was 0.34 eV too low (36% of its size). On the same structures the error was 0.34 eV (37%) in HSE06-D3(BJ), 0.53 eV (56%) in rev-vdW-DF2, 0.40 eV (43%) in RPBE.", "In 94 random steps of this kind, a second search with two to four times the tries found a path more than 0.1 eV lower, or one with no barrier, in 6, where barriers averaged 1.0 eV. Six slower ones hadn't ended, and neither search can find a mechanism that wasn't among its routes.", "On our structures, mostly of non-metals, VASP's single points repeated 133 of r²SCAN+rVV10's barriers to 0.008 eV on average (1% of their mean size), and 159 reaction energies to 0.012 eV (1%). A finer k-mesh moved such values by under 0.01 eV on average (under 1%), and by 0.17 eV at most.", "Energies are electronic ones, extrapolated to no smearing, with no zero-point, thermal or entropy terms and no spin–orbit coupling. They hold for this slab and coverage, and the slab's size wasn't varied for this case."], "doubts": ["Some of these results are doubtful; see the notes after them."], "reacting_bonds": {"site_and_mechanism": "the group's H moves to a surface Ge atom that is two bonds from its site, and its P atom bonds to a surface Ge atom that is two bonds from its site", "bonds_to_form": ["H147–Ge15", "P146–Ge7"], "bonds_to_break": ["P146–H147"]}, "outcome": "Two saddles were found on the path.", "values": [{"quantity": "barrier", "definition": "The energy of saddle 1 less that of the surface before the step. It's the path's largest rise from a minimum to a later saddle. The path itself starts 0.28 eV above the latter, and no barrier between those two was calculated.", "eV": {"r²SCAN+rVV10": 1.22, "HSE06-D3(BJ)": 1.4, "rev-vdW-DF2": 1.36, "RPBE": 1.41}, "agreement": "The slab's 3 methods with dispersion span 0.18 eV, or 15% of r²SCAN+rVV10's value.", "zero_point_term_to_add_eV": {"r²SCAN+rVV10": -0.11}}, {"quantity": "reverse barrier", "definition": "The energy of saddle 1 less that of the path's end. It's the largest such rise on the way back from the path's end.", "eV": {"r²SCAN+rVV10": 0.77, "HSE06-D3(BJ)": 0.77, "rev-vdW-DF2": 0.64, "RPBE": 0.62}, "agreement": "The slab's 3 methods with dispersion span 0.13 eV, or 17% of r²SCAN+rVV10's value.", "zero_point_term_to_add_eV": {"r²SCAN+rVV10": -0.09}}, {"quantity": "reaction energy", "definition": "The energy of the path's end less that of the surface before the step. It's negative where the step releases energy. The product is the minimum in which this path ends, and may not be the lowest.", "eV": {"r²SCAN+rVV10": 0.44, "HSE06-D3(BJ)": 0.64, "rev-vdW-DF2": 0.72, "RPBE": 0.79}, "agreement": "The slab's 3 methods with dispersion agree on the sign, and span 0.28 eV, or 64% of r²SCAN+rVV10's value. RPBE, without dispersion, has the same sign as r²SCAN+rVV10.", "zero_point_term_to_add_eV": {"r²SCAN+rVV10": -0.02}}, {"quantity": "reaction energy to the lowest product found", "definition": "The same equation's energy, to the lowest product of a separate search over sites and conformers, which a learned potential proposed and DFT relaxed. No path to that product was calculated. This case's series take this value. Its route or site, before it relaxed: the group's H moves to a surface Ge atom that is three or more bonds from its site, and its P atom bonds to a surface Ge atom that is bonded to its site. In it Ge8 is bonded to H148, Ge24, Ge20 and Ge7; Ge11 is bonded to P146, Ge23 and Ge27; Ge12 is bonded to H145, P146, Ge28 and Ge24; P146 is bonded to H147, Ge11 and Ge12; H148 is bonded to Ge8.", "eV": {"r²SCAN+rVV10": -0.02, "HSE06-D3(BJ)": 0.01, "rev-vdW-DF2": 0.04, "RPBE": 0.18}, "agreement": "The slab's 3 methods with dispersion lie on both sides of zero, and span 0.06 eV."}], "rate_constants": {"about": "log₁₀ of rates in s⁻¹ over one saddle at one site, by harmonic transition-state theory. Each takes its method's energies, and r²SCAN+rVV10's quantum vibrations of the atoms that the zero-point terms cover, with those under 50 cm⁻¹ raised to that. The spread is that of the methods with dispersion. It isn't the whole error, since tunnelling, other paths, anharmonic motion and the other atoms' entropy are left out. None is given where a barrier is too low for the theory, or from a molecule that the method binds by under 3kT. They haven't been checked against measurements, and aren't rates of growth or etching.", "tables": [{"of": "From the surface before the step over saddle 1.", "rates": [{"celsius": 300, "log10_per_second": {"r²SCAN+rVV10": 2.7, "HSE06-D3(BJ)": 1.0, "rev-vdW-DF2": 1.4, "RPBE": 0.9}, "spread_in_decades": 1.7}, {"celsius": 400, "log10_per_second": {"r²SCAN+rVV10": 4.2, "HSE06-D3(BJ)": 2.8, "rev-vdW-DF2": 3.1, "RPBE": 2.7}, "spread_in_decades": 1.4}, {"celsius": 500, "log10_per_second": {"r²SCAN+rVV10": 5.3, "HSE06-D3(BJ)": 4.0, "rev-vdW-DF2": 4.3, "RPBE": 4.0}, "spread_in_decades": 1.3}]}, {"of": "Backwards from the path's end over saddle 1.", "rates": [{"celsius": 300, "log10_per_second": {"r²SCAN+rVV10": 7.3, "HSE06-D3(BJ)": 7.3, "rev-vdW-DF2": 8.5, "RPBE": 8.6}, "spread_in_decades": 1.2}, {"celsius": 400, "log10_per_second": {"r²SCAN+rVV10": 8.2, "HSE06-D3(BJ)": 8.3, "rev-vdW-DF2": 9.2, "RPBE": 9.4}, "spread_in_decades": 1.0}, {"celsius": 500, "log10_per_second": {"r²SCAN+rVV10": 8.9, "HSE06-D3(BJ)": 9.0, "rev-vdW-DF2": 9.8, "RPBE": 9.9}, "spread_in_decades": 0.9}]}]}, "states": {"about": "All of these are r²SCAN+rVV10's, unless a key names another method. An atom's number is its place in the cell, and a bonded neighbour is any atom within about 1.3 times the sum of the covalent radii, which at a saddle can be a mere contact. Energies count from the surface before the step, with any arriving gas far away. An imaginary wavenumber is from DFT's curvature along a direction that the optimiser's model gave, so its size is a lower limit. Stiff vibrations are the harmonic ones above 1300 cm⁻¹, of the atoms around the reacting bonds alone. Bader's charges are left out where their basins were doubtful, and on a slab with covalent bonds between like atoms, where their signs can mislead. Löwdin's are on another scale, and are too positive by the electrons that their orbitals miss, as their mean shows. Atoms' moments are Hirshfeld's. A slab's gap and edges are those of the whole thin slab at its k-points, surface states and underside included, so they aren't the material's own. Those points omit Γ, so they can overstate even the slab's gap, and serve only to compare states. The dipole is the whole cell's, and is positive where its positive end is on top.", "in_order": [{"state": "the surface before the step", "is": "a minimum", "energy_eV": 0.0, "lengths_Å": {"H147–Ge15": 3.5, "P146–Ge7": 4.34, "P146–H147": 1.42}, "stiff_vibrations_per_cm": [2355, 2365], "bonded_neighbours_Å": {"Ge7": "Ge8 2.52, Ge19 2.54, Ge23 2.54", "Ge15": "Ge16 2.51, Ge31 2.54, Ge27 2.54", "P146": "H147 1.42, H148 1.42, Ge11 2.34", "H147": "P146 1.42"}, "loewdin_charges_e": {"Ge7": -0.09, "Ge15": -0.1, "P146": 0.01, "H147": 0.04, "mean of all atoms": 0.03}, "gap_eV": {"r²SCAN+rVV10": 0.64, "HSE06-D3(BJ)": 0.99}, "band_edges_from_the_vacuum_eV": {"r²SCAN+rVV10": {"highest_filled": -5.14, "lowest_empty": -4.5}, "HSE06-D3(BJ)": {"highest_filled": -5.24, "lowest_empty": -4.26}}, "dipole_e_Å": -0.12}, {"state": "the path's start", "is": "a minimum", "energy_eV": 0.28, "lengths_Å": {"H147–Ge15": 3.78, "P146–Ge7": 4.35, "P146–H147": 1.42}}, {"state": "saddle 1", "is": "a saddle", "energy_eV": 1.22, "lengths_Å": {"H147–Ge15": 1.7, "P146–Ge7": 5.43, "P146–H147": 1.97}, "angles_deg": {"P146–H147–Ge15": 143, "H147–P146–Ge7": 142}, "imaginary_wavenumber_per_cm": 973, "stiff_vibrations_per_cm": [2336], "bonded_neighbours_Å": {"Ge7": "Ge8 2.52, Ge19 2.54, Ge23 2.55", "Ge15": "H147 1.70, Ge27 2.46, Ge31 2.52, Ge16 2.52", "P146": "H148 1.43, Ge11 2.34", "H147": "Ge15 1.70"}, "loewdin_charges_e": {"Ge7": -0.09, "Ge15": 0.09, "P146": 0.01, "H147": -0.01, "mean of all atoms": 0.03}, "moments_muB": {"cell": 2.0, "Ge16": 0.55, "P146": 0.51, "Ge15": 0.23}, "gap_eV": {"r²SCAN+rVV10": 0.5, "HSE06-D3(BJ)": 0.82}, "dipole_e_Å": -0.14}, {"state": "intermediate 1", "is": "a minimum", "energy_eV": 0.68, "lengths_Å": {"H147–Ge15": 1.54, "P146–Ge7": 4.48, "P146–H147": 4.09}}, {"state": "saddle 2", "is": "a saddle", "energy_eV": 0.85, "lengths_Å": {"H147–Ge15": 1.54, "P146–Ge7": 2.85, "P146–H147": 5.52}, "angles_deg": {"P146–H147–Ge15": 92, "H147–P146–Ge7": 141}, "imaginary_wavenumber_per_cm": 52, "stiff_vibrations_per_cm": [2048, 2332], "bonded_neighbours_Å": {"Ge7": "Ge23 2.50, Ge8 2.55, Ge19 2.66, P146 2.85", "Ge15": "H147 1.54, Ge31 2.48, Ge27 2.48, Ge16 2.52", "P146": "H148 1.43, Ge11 2.34, Ge7 2.85", "H147": "Ge15 1.54"}, "loewdin_charges_e": {"Ge7": -0.03, "Ge15": 0.1, "P146": -0.04, "H147": -0.01, "mean of all atoms": 0.03}, "moments_muB": {"cell": 0.0, "Ge16": -0.52, "P146": 0.43}, "gap_eV": {"r²SCAN+rVV10": 0.37, "HSE06-D3(BJ)": 0.68}, "dipole_e_Å": -0.15}, {"state": "the path's end", "is": "a minimum", "energy_eV": 0.44, "lengths_Å": {"H147–Ge15": 1.54, "P146–Ge7": 2.47, "P146–H147": 6.11}, "stiff_vibrations_per_cm": [2046, 2323], "bonded_neighbours_Å": {"Ge7": "Ge23 2.44, Ge8 2.52, Ge19 2.58, P146 2.47", "Ge15": "H147 1.54, Ge31 2.49, Ge27 2.49, Ge16 2.52", "P146": "H148 1.43, Ge11 2.47, Ge7 2.47", "H147": "Ge15 1.54"}, "loewdin_charges_e": {"Ge7": 0.09, "Ge15": 0.1, "P146": -0.04, "H147": -0.01, "mean of all atoms": 0.03}, "moments_muB": {"cell": 0.0, "Ge16": 0.53, "Ge8": -0.52}, "gap_eV": {"r²SCAN+rVV10": 0.5, "HSE06-D3(BJ)": 0.83}, "dipole_e_Å": -0.14}]}, "structures": {"about": "Positions in Å of the reacting groups and the atoms that hold them, with the vacuum along +z. The slab is periodic in its plane, so two bonded atoms may be printed a cell apart. The minima and saddles are r²SCAN+rVV10's.", "the path's start": "Ge7 8.74 4.08 15.63; Ge8 11.12 4.01 14.82; Ge11 8.85 8.07 15.22; Ge15 8.96 12.16 15.17; Ge16 11.41 12.21 15.14; Ge19 8.21 2.18 14.05; Ge23 8.26 5.99 14.02; Ge27 8.23 10.12 13.98; Ge31 8.21 14.20 14.01; P146 8.17 7.99 17.45; H147 8.37 9.38 17.66; H148 6.79 8.17 17.12", "saddle 1": "Ge7 8.75 4.08 15.66; Ge8 11.13 4.02 14.84; Ge11 8.87 8.24 15.22; Ge15 8.92 12.00 15.21; Ge16 11.44 12.17 15.22; Ge19 8.21 2.17 14.07; Ge23 8.23 6.05 14.12; Ge27 8.28 10.13 13.76; Ge31 8.18 14.13 14.10; P146 8.28 9.26 17.25; H147 8.49 11.10 16.59; H148 6.91 9.35 16.87", "saddle 2": "Ge7 8.74 4.37 15.62; Ge8 11.17 4.08 14.89; Ge11 8.91 7.96 15.22; Ge15 8.93 12.18 15.26; Ge16 11.45 12.21 15.23; Ge19 8.16 2.22 14.16; Ge23 8.28 6.05 13.82; Ge27 8.22 10.11 14.10; Ge31 8.21 14.20 14.01; P146 8.54 6.74 17.19; H147 8.41 12.23 16.71; H148 7.13 6.62 16.95", "the path's end": "Ge7 8.96 4.44 15.22; Ge8 11.46 4.11 15.24; Ge11 8.92 7.80 15.22; Ge15 8.93 12.15 15.28; Ge16 11.44 12.19 15.24; Ge19 8.17 2.20 14.21; Ge23 8.31 6.11 13.57; Ge27 8.21 10.04 14.15; Ge31 8.21 14.17 14.03; P146 8.43 6.12 16.96; H147 8.41 12.22 16.73; H148 7.04 6.12 16.60"}, "notes_on_the_results": {"doubts": ["In at least one state a bare dimer is flat, with opposed spins, where the clean face's are buckled. ", "The total spin changes between the path's start and saddle 1. The crossing between the spin states wasn't calculated, and may lie higher or slow the step.", "The total spin changes between intermediate 1 and saddle 2. The crossing between the spin states wasn't calculated, and may lie higher or slow the step."]}, "run_times": ["relaxations with the learned potential PET-MAD and D3(BJ) (148 atoms): 63 s on 8 vCPUs (Intel Xeon).", "r²SCAN+rVV10 relaxation in our DFT code, with the learned potential PET-MAD choosing the steps, 13 runs (148 to 150 atoms): 109 to 811 s each on 16 vCPUs (AMD EPYC, Intel Xeon).", "r²SCAN+rVV10 single point in our DFT code, with a search for lower electronic states, 21 runs (148 atoms): 258 to 3,549 s each on 16 vCPUs (AMD EPYC, AMD EPYC 9755, Intel Xeon, Intel Xeon 6975P-C).", "search for the step's paths with the learned potential PET-MAD and D3(BJ) (148 atoms): 3,371 s on 16 vCPUs (AMD EPYC).", "r²SCAN+rVV10 search for saddles and their ends in our DFT code, with the learned potential PET-MAD choosing the steps, 4 runs (148 atoms): 6,278 to 54,118 s each on 16 vCPUs (AMD EPYC, Intel Xeon).", "rev-vdW-DF2 single point in our DFT code, with a search for lower electronic states, 2 runs (148 atoms): 267 to 280 s each on 16 vCPUs (Intel Xeon).", "RPBE single point in our DFT code, with a search for lower electronic states, 2 runs (148 atoms): 153 to 265 s each on 16 vCPUs (AMD EPYC, Intel Xeon).", "HSE06-D3(BJ) single point in our DFT code, with a search for lower electronic states, 2 runs (148 atoms): 40 to 42 s each on one H100.", "rev-vdW-DF2 single points on 3 structures in our DFT code, with a search for lower electronic states (148 atoms): 1,644 s on 16 vCPUs (Intel Xeon).", "RPBE single points on 3 structures in our DFT code, with a search for lower electronic states (148 atoms): 1,553 s on 16 vCPUs (Intel Xeon).", "HSE06-D3(BJ) single points on 3 structures in our DFT code, with a search for lower electronic states (148 atoms): 123 s on one H100.", "r²SCAN+rVV10 force constants by finite differences in our DFT code, 4 runs (148 atoms): 2,832 to 16,547 s each on 16 vCPUs (Intel Xeon).", "search for the lowest product with the learned potential PET-MAD and D3(BJ) (148 atoms): 347 s on 16 vCPUs (Intel Xeon)."]}